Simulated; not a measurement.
{"formula": "Y6RuGa2", "space_group": "P-62m", "property": "Bader charges", "method": {"name": "r²SCAN, with Bader's analysis of the density", "program": "our DFT code", "known_error": "In our tests on over 100 crystals, our DFT code's and VASP's mean charges of an element differed by 0.01 e in the median, and by about 0.3 e at most, in perchlorates, where our DFT code's match a calculation with all the electrons."}, "notes": ["Sites are numbered by element in the order of the structure's list, and are given only where an element's atoms differ by 0.05 e or more.", "A Bader charge is not an oxidation state: in a salt it's usually smaller, and in an alloy it also counts how the atoms share the space.", "Our own script averages the atoms' charges, and gives any maximum of the density on a bond between two like atoms of a non-metal or metalloid to those atoms.", "Electrons between the atoms, as in an electride, count as an atom's unless the density has a maximum there."], "values": {"mean_charges_e": {"Y": 1.35, "Ru": -3.39, "Ga": -2.36}, "charges_of_unlike_sites_e": {"Y1": 1.42, "Y2": 1.28}, "mean_basin_volumes_Å3": {"Y": 19.1, "Ru": 42.1, "Ga": 37.3}}, "structure": {"cell": {"a": 7.819, "c": 4.365}, "sites": [["Y", "3f", 0.4127, 0, 0], ["Y", "3g", 0.7512, 0, 0.5], ["Ru", "1a", 0, 0, 0], ["Ga", "2d", "1/3", "2/3", 0.5]], "relaxed_in": "r²SCAN", "starting_structure": "a calculated one from the Alexandria database"}, "ground_state": {"method": "r²SCAN", "program": "our DFT code", "energy_above_hull_meV_per_atom": 51, "magnetic_order": "none"}, "run_times": {"this_property": ["Our DFT code, r²SCAN single point with Bader charges (9 atoms, 539 k-points): 36 s on 4 vCPUs (AMD EPYC)."]}}